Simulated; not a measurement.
{"formula": "Ba3Sr3Sb4As2", "space_group": "P-62m", "property": "electric field gradients and quadrupole couplings", "method": {"name": "r²SCAN+rVV10", "program": "dft", "known_error": "In our tests on 74 crystals, 83 quadrupole couplings of various elements lay typically 10% from the measured ones, and within 25% four times in five, though small ones can be far off."}, "notes": ["The gradients are for atoms at rest. Vzz is the tensor's principal value of largest size. A coupling is the size of eQVzz/h, for the isotope's tabulated quadrupole moment Q (Stone, IAEA, INDC(NDS)-0833, 2021).", "Spin–orbit coupling is left out, which can move the gradients at and beside Sb. In our tests it moved some heavy elements' by next to nothing, and Bi's in Bi₂Se₃ by over half.", "The remaining notes are on the crystal's structure and ground state.", "With spin–orbit coupling a gap in r²SCAN+rVV10 is usually too narrow, so it needn't be nearer the real one than the gap without."], "caution": "Some of these results are doubtful; see the notes after them.", "structure": {"cell": {"a": 8.84, "c": 6.693}, "sites": [["Ba", "3f", 0.3414, 0, 0], ["Sr", "3g", 0.6992, 0, 0.5], ["Sb", "4h", "1/3", "2/3", 0.2867], ["As", "2e", 0, 0, 0.1951]], "relaxed_in": "r²SCAN+rVV10", "starting_structure": "a calculated one from the Open Quantum Materials Database"}, "values": {"sites": {"Ba": {"Vzz_1e21_V_per_m2": -2.37, "asymmetry": 0.81, "isotope": "137Ba", "quadrupole_coupling_size_MHz": 13.5, "highest_NQR_line_MHz": 7.48}, "Sr": {"Vzz_1e21_V_per_m2": -2.32, "asymmetry": 0.12, "isotope": "87Sr", "quadrupole_coupling_size_MHz": 17.1, "highest_NQR_line_MHz": 2.84}, "Sb": {"Vzz_1e21_V_per_m2": 44.2, "asymmetry": 0.0, "isotope": "121Sb", "quadrupole_coupling_size_MHz": 580, "highest_NQR_line_MHz": 174}, "As": {"Vzz_1e21_V_per_m2": 34.1, "asymmetry": 0.0, "Vzz_axis": "along c (towards a neighbouring As)", "isotope": "75As", "quadrupole_coupling_size_MHz": 256, "highest_NQR_line_MHz": 128}}}, "ground_state": {"method": "r²SCAN+rVV10", "program": "dft", "energy_above_hull_meV_per_atom": 40, "magnetic_order": "none"}, "notes_on_the_results": {"notes": ["By Löwdin's projections, As's p orbital along the axis of Vzz holds 0.92 electrons, and the two across it 1.46 each on average. These counts move charge from anions to cations, so they compare only between sites with like neighbours, and to about 0.03 electron. In our tests such counts followed large changes of a gradient, but not always those of about 10%.", "Where the asymmetry is near 1, Vzz's sign and axis say little.", "The remaining notes are on the crystal's structure and ground state.", "In r²SCAN+rVV10, a gap as narrow as this crystal's is often half the real one, or less."]}, "run_times": {"this_property": ["r²SCAN+rVV10 single point with electric field gradients (12 atoms, 150 k-points): 67 s on 4 vCPUs (Intel Xeon).", "r²SCAN+rVV10 single point (12 atoms, 150 k-points): 94 s on 4 vCPUs (Intel Xeon).", "Together these used 11 vCPU-minutes."]}}